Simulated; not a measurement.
{"step": "CH2CCCHCHC* → CHCCCHCHC* + H*", "face": "NiSi(111)", "about": "Part of a network of reactions for the thermal atomic layer deposition of NiSi on itself. The slab was cut from the crystal at rev-vdW-DF2's lattice (a = 5.156, b = 3.364, c = 5.600 Å), and is 8.2 Å thick, with its lowest 57% of atoms held and Ni and Si outermost. In rev-vdW-DF2 it had the lowest surface energy, by only 1 to 3%, of 39 endings of 9 low-index faces that aren't polar, each in its smallest cell, at chemical potentials midway between those of the film's equilibria with its two neighbouring solids. In rev-vdW-DF2's tests of this slab with Cl, CO and an adatom, a finer k-mesh than the energies' moved an energy of adsorption by up to 0.01 eV (0.8%), a wider cell (where the site was the same) by 0.009 eV (0.7%), and more held layers by 0.03 eV (2.3%), where the percentages are of those energies' mean size.", "method": "Plane-wave PAW DFT in our DFT code. rev-vdW-DF2 made the structures and vibrations, from starts that learned potentials proposed, and r²SCAN+rVV10, optB88-vdW and RPBE are single points on those structures. optB88-vdW is close kin to rev-vdW-DF2, so their agreement shows little, and RPBE has no dispersion, so it binds large fragments too weakly. A star marks what is adsorbed. Each fragment is alone in its cell on a clean face, where a film that grows is crowded and rough. Energies are electronic, with no zero-point energy unless they say so. The slab is Ni42Si48, with its lowest 51 atoms held, in a cell of 1.16 nm² by 25 Å, with a dipole correction. Its k-mesh is 2×2 shifted for structures and 3×3 shifted for energies, which are extrapolated from a Gaussian smearing of 0.2 eV. Each energy had a search for lower electronic states. rev-vdW-DF2's also tested for a magnet, and the other methods have spin only where it found one. Wavenumbers are with the slab held still, so by the reduced mass the stretch of a bond to one of its atoms is too low, by up to about half where that atom is much the lighter. Reactants and products are each at their lowest found, and apart, from runs that aren't among those timed here. Atoms count as bonded within 1.22 times the sum of their covalent radii plus 0.1 Å, and hollows of different stacking aren't told apart.", "search": "The learned potential PET-MAD began 18 scans and 40 guesses with the bonds half made, and refined the lowest, which it also tried at 24 other places. Another learned potential climbed from 32 copies of the lowest tops. DFT tried 2 of the lowest paths, and a lower one may exist. Moves between sites and conformers are taken to be faster than the step. One calculator jumped between all these structures, which is the likely cause of any warning on its trajectory's energy.", "known_errors": ["Against 15 barriers of small molecules on Ru, Rh, Ir and NiAl, derived from measurements (three are those of functionals that match molecular beams, one of them RPBE), the mean absolute error was 0.41 eV (46% of the mean size) in rev-vdW-DF2, 0.50 (55%) in r²SCAN+rVV10, 0.35 (39%) in optB88-vdW and 0.16 (18%) in RPBE. On average rev-vdW-DF2 put the 7 from the gas 0.56 eV (77%) too low, the 5 splittings on the surface 0.29 eV (31%) too low and the 3 recombinations 0.28 eV (22%) too high. In rev-vdW-DF2, 29 differences between them of over 0.2 eV (0.87 on average) were 58% off, and 86% had the right sign. So rev-vdW-DF2 missed our pass mark (0.2 eV and 25%, with differences under 50% off and 85% right in sign). RPBE met it. Trends between faces are barely tested. No measured case had a halogen, a precursor or a large ligand, or was on Mo or a silicide.", "A random 162 steps were searched again on PET-MAD alone, about three times as hard and from another seed. In rev-vdW-DF2 its top was over 0.1 eV lower (about 14% of a typical barrier) in 24, and that much higher in 11. Only 10 of the lower ones were converged saddles that lead to the products, and those were at most 0.5 eV lower.", "As a test of the program alone, VASP made r²SCAN+rVV10 single points on the same structures for 1099 steps of smaller fragments without spin. Its barriers differed from our DFT code's by a mean 0.004 eV (0.6% of their mean size), and by at most 0.03."], "outcome": "The top is a saddle that was converged on DFT's forces, with a negative curvature along its mode. DFT relaxations from its two sides gave the structures before and after it. Those could stop at 0.05 eV/Å, so either may be a shelf and no true minimum.", "top_above_the_reactants_eV": {"rev-vdW-DF2": 1.49, "r²SCAN+rVV10": 1.5, "optB88-vdW": 1.5, "RPBE": 1.48, "range": "0.02 eV, 1% of their mean size (0.01 eV without RPBE)"}, "reaction_energy_eV": {"rev-vdW-DF2": 0.08, "r²SCAN+rVV10": -0.09, "optB88-vdW": 0.16, "RPBE": 0.17, "range": "0.26 eV, 208% of their mean size (0.25 eV without RPBE)", "signs": "differ"}, "rates": {"about": "By transition-state theory, at kT/h over the highest in free energy of the top and the two sides, with no tunnelling, diffusion or count of equivalent paths. Where two fragments meet, a constant is per site, and is to be multiplied by both coverages. The adsorbate's atoms vibrate harmonically on a rigid slab, with imaginary modes and those under 50 cm⁻¹ raised to that, which understates the entropy of what is loosely bound.", "°C": [200, 300, 400], "forward": {"rev-vdW-DF2_zero_point_change_to_the_top_eV": -0.17, "rev-vdW-DF2_prefactor_over_the_top_at_300_°C_per_s": "1.0e+13", "log10_rate_constant_per_s": {"rev-vdW-DF2": [-1.1, 1.4, 3.2], "r²SCAN+rVV10": [-1.3, 1.3, 3.1], "optB88-vdW": [-1.3, 1.3, 3.1], "RPBE": [-1.0, 1.5, 3.2], "range": [0.3, 0.2, 0.1], "range_without_RPBE": [0.2, 0.1, 0.1]}}, "backward": {"rev-vdW-DF2_zero_point_change_to_the_top_eV": -0.05, "rev-vdW-DF2_prefactor_over_the_top_at_300_°C_per_s": "2.0e+13", "log10_rate_constant_per_s": {"rev-vdW-DF2": [-1.3, 1.3, 3.1], "r²SCAN+rVV10": [-3.1, -0.2, 1.8], "optB88-vdW": [-0.5, 2.0, 3.7], "RPBE": [-0.2, 2.2, 3.9], "range": [2.9, 2.4, 2.1], "range_without_RPBE": [2.6, 2.2, 1.9]}}}, "in_rev-vdW-DF2": {"apart": {"CH2CCCHCHC*": "C to 1 Ni and 3 Si; C to 1 Ni and 1 Si; C to 1 Si (×2)", "CHCCCHCHC*": "C to 1 Ni and 2 Si; C to 1 Si (×2); C to 1 Ni; C to 1 Ni and 1 Si; C to 2 Si", "H*": "H to 1 Si"}, "along_the_path": {"before": {"eV_against_the_top_on_the_structures_mesh": -0.87, "parting_C8–H10_Å": 1.1, "bonded": "C to 1 Ni and 2 Si; C to 1 Si (×2); C to 2 Si"}, "top": {"eV_against_the_top_on_the_structures_mesh": 0.0, "parting_C8–H10_Å": 1.62, "bonded": "C to 1 Ni and 2 Si; C to 1 Si (×3); H to 1 Si"}, "after": {"eV_against_the_top_on_the_structures_mesh": -0.65, "parting_C8–H10_Å": 2.99, "bonded": "C to 1 Ni and 2 Si; C to 1 Si (×3); H to 1 Si"}}, "at_the_top": {"bonds_to_the_slab_Å": {"C1–Si(s)": [1.85, 1.99], "C1–Ni(s)": [2.04], "C6–Si(s)": [1.91], "C7–Si(s)": [1.89], "C8–Si(s)": [1.9], "H10–Si(s)": [1.68]}, "own_bonds_Å": {"C1–C2": 1.4, "C2–C4": 1.43, "C4–C6": 1.38, "C6–C7": 1.44, "C7–C8": 1.4}, "bader_charge_e": -3.58, "bader_charges_e": {"C1": -1.4, "C2": -0.02, "C4": -0.01, "C6": -0.65, "C7": -0.71, "C8": -0.65}, "work_function_eV": {"clean": 4.92, "with_it": 4.51}, "d_band_centre_of_the_bonded_atoms_when_clean_eV": -2.02, "largest_move_of_a_slab_atom_Å": 0.61, "wavenumbers_cm-1": "1079i 96 202 297 321 338 371 400 438 475 517 547 697 761 777 815 828 873 958 1057 1084 1193 1210 1264 1333 1383 1491 3005 3027 3054", "structure_Å": "C1 0.00 0.00 0.72; C2 0.58 0.20 1.98; H3 0.72 -0.65 2.67; C4 1.15 1.47 2.32; H5 1.69 1.59 3.26; C6 1.17 2.41 1.32; C7 2.03 3.53 1.02; C8 2.04 4.88 1.38; H9 1.52 5.24 2.27; H10 3.55 5.48 1.35; Si(s) 0.35 1.70 -0.25; Si(s) -0.23 -1.58 -0.22; Ni(s) -1.75 0.47 -0.20; Si(s) 3.19 2.98 -0.36; Si(s) 1.61 5.54 -0.34; Si(s) 4.65 5.78 0.12"}}, "run_times": ["a search for a fragment's poses with the learned potential PET-MAD (100 atoms): 1,129 s on 16 vCPUs (AMD EPYC).", "a search for a step's saddles with the learned potential PET-MAD (100 atoms): 1,591 s on 16 vCPUs (AMD EPYC).", "rev-vdW-DF2 search for a saddle and its ends in our DFT code, with the learned potential PET-MAD choosing the steps, 2 runs (100 atoms): 634 to 704 s each on 16 vCPUs (AMD EPYC).", "rev-vdW-DF2 relaxation of a slab in our DFT code (90 atoms): 40 s on 16 vCPUs (AMD EPYC).", "rev-vdW-DF2 single point on a slab in our DFT code, with a search for lower electronic states, 3 runs (90 to 100 atoms): 27 to 429 s each on 16 vCPUs (AMD EPYC).", "r²SCAN+rVV10 single point on a slab in our DFT code, with a search for lower electronic states, 2 runs (90 to 100 atoms): 126 to 298 s each on 16 vCPUs (AMD EPYC).", "optB88-vdW single point on a slab in our DFT code, with a search for lower electronic states, 2 runs (90 to 100 atoms): 44 to 85 s each on 16 vCPUs (AMD EPYC).", "RPBE single point on a slab in our DFT code, with a search for lower electronic states, 2 runs (90 to 100 atoms): 29 to 52 s each on 16 vCPUs (AMD EPYC).", "searches for saddles and their ends with a learned potential, and not DFT (100 atoms): 21 s on one shared H100.", "rev-vdW-DF2 force constants of an adsorbate by finite differences in our DFT code, 2 runs (100 atoms): 654 to 657 s each on 16 vCPUs (AMD EPYC)."]}